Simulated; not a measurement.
{"formula": "Sc4RuZn3", "space_group": "P4/mmm", "property": "Bader charges", "method": {"name": "r²SCAN, with Bader's analysis of the density", "program": "our DFT code", "known_error": "In our tests on over 100 crystals, our DFT code's and VASP's mean charges of an element differed by 0.01 e in the median, and by about 0.3 e at most, in perchlorates, where our DFT code's match a calculation with all the electrons."}, "notes": ["Sites are numbered by element in the order of the structure's list, and are given only where an element's atoms differ by 0.05 e or more.", "A Bader charge is not an oxidation state: in a salt it's usually smaller, and in an alloy it also counts how the atoms share the space.", "Our own script averages the atoms' charges, and gives any maximum of the density on a bond between two like atoms of a non-metal or metalloid to those atoms.", "Electrons between the atoms, as in an electride, count as an atom's unless the density has a maximum there."], "values": {"mean_charges_e": {"Sc": 1.47, "Ru": -1.85, "Zn": -1.34}, "charges_of_unlike_sites_e": {"Zn1": -1.44, "Zn2": -1.29}, "mean_basin_volumes_Å3": {"Sc": 11.7, "Ru": 25.2, "Zn": 24.0}}, "structure": {"cell": {"a": 3.294, "c": 13.246}, "sites": [["Sc", "2g", 0, 0, 0.1137], ["Sc", "2g", 0, 0, 0.3722], ["Ru", "1c", 0.5, 0.5, 0], ["Zn", "1d", 0.5, 0.5, 0.5], ["Zn", "2h", 0.5, 0.5, 0.2447]], "relaxed_in": "r²SCAN", "starting_structure": "a calculated one from the Alexandria database"}, "ground_state": {"method": "r²SCAN", "program": "our DFT code", "energy_above_hull_meV_per_atom": 2, "magnetic_order": "none"}, "run_times": {"this_property": ["Our DFT code, r²SCAN single point with Bader charges (8 atoms, 676 k-points): 32 s on 4 vCPUs (AMD EPYC)."]}}